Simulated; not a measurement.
{"reaction": "GeHF3 → GeHF2 + F", "what": "Loss of F from trifluorogermane as a radical, in the gas", "about": "Each species is calculated as one uncharged molecule in vacuum, in its lowest form found, whatever its form in a real solid, liquid or vapour. Molecules are chosen to fill series, and some have never been made.", "series": ["Loss of F from MHF3 as a radical, in the gas", "Loss of X from GeHX3 as a radical, in the gas", "Loss of F from GeF3Z as a radical, in the gas", "Loss of F from GeFₙH₄₋ₙ as a radical, in the gas"], "method": {"program": "The DFT code, in Gaussian basis sets, with all electrons and scalar relativity (X2C).", "structures": "Shapes, conformers and spins were searched with the learned potential OrbMol-v2. The lowest few of each spin were then relaxed in PBE0-D3(BJ), which also gave the harmonic vibrations. That used x2c-TZVPPall on C and H, and the energies' basis on other atoms.", "energies": "Single points on those structures, each with a search for lower electronic states, in x2c-TZVPPall (quadruple zeta from K on) with added diffuse functions, and with no counterpoise correction. Open shells are unrestricted, and so is a singlet where that lowers it. Each species has the spin that is lowest in ωB97M-V, which is the main method. ωB97M(2) is a double hybrid.", "CCSD(T)": "On restricted Hartree–Fock orbitals, in x2c-TZVPPall, plus MP2's change on going to x2c-QZVPPall with added diffuse functions. Hf to Hg instead have cc-pwCVTZ-PP and cc-pwCVQZ-PP, with core potentials. The valence is correlated, with any shells just under it, and the rest is frozen. It isn't extrapolated to a complete basis.", "thermal_terms": "An ideal gas at 1 bar, of rigid rotors with PBE0-D3(BJ)'s unscaled harmonic vibrations. The entropy of modes under about 100 cm⁻¹ is damped by Grimme's formula. Only one conformer counts, so entropies and free energies of floppy molecules are rough. All the methods share these terms, and the spin–orbit shift.", "charges_and_bond_orders": "Intrinsic charges and spin populations come from the DFT code's own form of intrinsic atomic orbitals, and bond orders are Wiberg–Mayer indices in similar orbitals.", "spin_orbit_coupling": "Only degenerate radicals' first-order lowering is counted, from their PBE0 orbitals, or for a free atom from the DFT code's built-in PBE atom."}, "check_against_measurements": "On 36 measured main-group bond enthalpies (nearly all to H, halogens or alkyls, and none of them to Ga or In), ωB97M-V is off by a mean of 10 kJ/mol (3.1%), and passes the marks that were set beforehand. Its changes between like molecules are 18% off, and 40 of the 40 clear ones have the right sign. The other methods' mean errors are PBE0-D3(BJ) 4.7% on 39, r²SCAN-D4 5.4% on 39, ωB97M(2) 3.3%, CCSD(T) 3.3% on 38. Cases that the two ωB97M functionals were probably fitted to don't count for those.", "check_of_the_search": "Of 139 random reactions that were searched again, with 2.5 times the effort and other random starts, 0 of 263 species and 2 of 32 saddles came out over 4 kJ/mol lower. The largest fall in a barrier was 41 kJ/mol (13%). The reaction enthalpies moved by a mean of 0.1 kJ/mol (0.04%). That leaves out 1 whose repeat hadn't ended.", "products_less_reactants": {"enthalpy_at_298_K_kJ_per_mol": {"ωB97M-V": 527.3, "PBE0-D3(BJ)": 516.7, "r²SCAN-D4": 523.9, "ωB97M(2)": 535.2, "CCSD(T)": 540.7}, "agreement": "The 5 values agree on its sign. They span 24 kJ/mol, or 5% of ωB97M-V's.", "its_parts_kJ_per_mol": {"ωB97M-V electronic energy": 536.0, "spin–orbit shift": -1.7, "PBE0-D3(BJ) zero-point energy": -11.1, "heating to 298 K": 4.0}, "PBE0-D3(BJ)_entropy_at_298_K_J_per_mol_K": 151, "ωB97M-V_Gibbs_energy_at_1_bar_kJ_per_mol": {"298 K": 482, "500 K": 451, "700 K": 421}, "D3(BJ)_dispersion's_part_of_PBE0's_value_kJ_per_mol": 1.4}, "the_broken_bond_in_PBE0-D3(BJ)": {"ligand": "F", "distances_Å": {"Ge–F": 1.702}, "bond_order": 0.7, "relaxed_force_constant_N_per_m": 498, "ligand's_intrinsic_charge_e": -0.53, "ligand's_Bader_charge_e": -0.7, "electronic_energy_to_part_the_unrelaxed_fragments_kJ_per_mol": 534, "their_relaxation_afterwards_kJ_per_mol": {"the rest": -10, "the ligand": 0}}, "ceilings_on_the_rate": {"method": "A rough ceiling, as no path was searched: the equilibrium constant, times the rate at which the two products would rejoin if every collision of hard spheres 5 Å across did so, and at most kT/h. A barrier to rejoining, a change of spin or the need to line up makes the real rate lower, perhaps by powers of ten. It's the forward rate alone, in the high-pressure limit, so a small molecule at a reactor's pressure can be far slower, and a surface far faster. The rates aren't checked against measurements, and an error of 10 kJ/mol changes one 8-fold at 300 °C. The methods share their entropies, whose error can be tenfold too, and isn't in the spread.", "200 °C": {"log10_of_the_rate_per_s": {"ωB97M-V": -40.3, "PBE0-D3(BJ)": -39.1, "r²SCAN-D4": -39.9, "ωB97M(2)": -41.2, "CCSD(T)": -41.8}, "spread_across_methods_in_powers_of_ten": 2.7, "in_ωB97M-V": {"set_by": "the products' parting", "ΔH_kJ_per_mol": 528, "log10_of_the_prefactor_of_exp(−ΔH/RT)_per_s": 18.0}}, "300 °C": {"log10_of_the_rate_per_s": {"ωB97M-V": -30.2, "PBE0-D3(BJ)": -29.2, "r²SCAN-D4": -29.9, "ωB97M(2)": -30.9, "CCSD(T)": -31.4}, "spread_across_methods_in_powers_of_ten": 2.2, "in_ωB97M-V": {"set_by": "the products' parting", "ΔH_kJ_per_mol": 528, "log10_of_the_prefactor_of_exp(−ΔH/RT)_per_s": 18.0}}, "400 °C": {"log10_of_the_rate_per_s": {"ωB97M-V": -23.1, "PBE0-D3(BJ)": -22.2, "r²SCAN-D4": -22.8, "ωB97M(2)": -23.7, "CCSD(T)": -24.1}, "spread_across_methods_in_powers_of_ten": 1.9, "in_ωB97M-V": {"set_by": "the products' parting", "ΔH_kJ_per_mol": 528, "log10_of_the_prefactor_of_exp(−ΔH/RT)_per_s": 17.9}}}, "species": [{"species": "GeHF3", "name": "trifluorogermane", "formula": "HF3Ge", "spin": "singlet", "starts_relaxed": {"by the learned potential": 16, "by DFT, until clearly higher": 3}, "in_PBE0-D3(BJ)": {"bonds_to_the_centre": [{"ligand": "H", "count": 1, "distances_Å": {"Ge–H": 1.507}, "bond_order": 0.88, "relaxed_force_constant_N_per_m": 300, "ligand's_intrinsic_charge_e": -0.1}, {"ligand": "F", "count": 3, "distances_Å": {"Ge–F": 1.702}, "bond_order": 0.7, "relaxed_force_constant_N_per_m": 498, "ligand's_intrinsic_charge_e": -0.53}], "angles_degrees": {"F–Ge–F": [106], "F–Ge–H": [112, 113]}, "centre's_charge_e": {"intrinsic": 1.69, "Bader": 2.37}, "dipole_moment_D": 2.54, "highest_filled_level_eV": -11.4, "orbital_gap_eV": 10.54, "zero_point_energy_kJ_per_mol": 39.8, "entropy_at_298_K_J_per_mol_K": 295, "strongest_harmonic_infrared_bands_[cm⁻¹,km/mol]": [[281, 48], [699, 144], [736, 41], [760, 164], [2263, 22]], "atoms_Å": "Ge 0.000 0.000 0.000; H 0.379 -1.459 -0.034; F 0.014 0.712 -1.546; F 1.055 0.927 0.962; F -1.563 0.253 0.626"}}, {"species": "GeHF2", "name": "difluorohydridogermanium", "formula": "HF2Ge", "spin": "doublet", "⟨S²⟩_in_ωB97M-V": 0.753, "starts_relaxed": {"by the learned potential": 16, "by DFT, until clearly higher": 3}, "in_PBE0-D3(BJ)": {"bonds_to_the_centre": [{"ligand": "H", "count": 1, "distances_Å": {"Ge–H": 1.56}, "bond_order": 0.9, "relaxed_force_constant_N_per_m": 218, "ligand's_intrinsic_charge_e": -0.08}, {"ligand": "F", "count": 2, "distances_Å": {"Ge–F": 1.729}, "bond_order": 0.73, "relaxed_force_constant_N_per_m": 431, "ligand's_intrinsic_charge_e": -0.53}], "angles_degrees": {"F–Ge–F": [104], "F–Ge–H": [107]}, "centre's_charge_e": {"intrinsic": 1.15, "Bader": 1.67}, "centre's_intrinsic_spin_population": 0.71, "dipole_moment_D": 2.55, "highest_filled_level_eV": -7.63, "orbital_gap_eV": 3.64, "zero_point_energy_kJ_per_mol": 28.7, "entropy_at_298_K_J_per_mol_K": 287, "strongest_harmonic_infrared_bands_[cm⁻¹,km/mol]": [[230, 13], [622, 51], [698, 191], [1930, 65]], "atoms_Å": "Ge 0.000 0.000 0.000; H 1.201 -0.787 -0.610; F 0.521 1.637 0.199; F -0.200 -0.566 1.621"}}, {"species": "F", "name": "fluorine atom", "formula": "F", "smiles": "[F]", "spin": "doublet", "⟨S²⟩_in_ωB97M-V": 0.752}], "run_times": ["search over shapes, conformers and spins, with the learned potential OrbMol-v2, 2 runs (4 to 5 atoms): 12 to 14 s each on 4 vCPUs (AMD EPYC).", "PBE0-D3(BJ) relaxations and vibrations, in the DFT code, 3 runs (1 to 5 atoms): 4 to 146 s each on 4 vCPUs (AMD EPYC).", "single points in four functionals, with PBE0's charges and bond orders, in the DFT code, 3 runs (1 to 5 atoms): 3 to 37 s each on 4 vCPUs (AMD EPYC).", "CCSD(T) in a triple-zeta basis, and MP2 in a quadruple-zeta one, in the DFT code (5 atoms): 17 s on 8 vCPUs (AMD EPYC).", "CCSD(T) in a triple-zeta basis, and MP2 in a quadruple-zeta one, in the DFT code, 2 runs (1 to 4 atoms): 4 to 31 s each on 4 vCPUs (AMD EPYC).", "PBE0-D3(BJ) single points of the two unrelaxed fragments, in the DFT code (4 atoms): 5 s on 4 vCPUs (AMD EPYC)."]}